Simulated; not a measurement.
{"formula": "NaVCl2F4", "space_group": "C2/m", "property": "band gap", "method": {"name": "HSE06, without phonons or spin–orbit coupling, but for the values that name the coupling", "program": "dft", "known_error": "We have no test on such crystals, and in our tests on other compounds of early transition metals HSE06 was usually wider than the measured gap, mostly an edge of absorption, by 0.4 to 1.0 eV."}, "notes": ["Coordinates of k are in the reciprocal axes of the conventional cell."], "structure": {"cell": {"a": 11.621, "b": 5.693, "c": 5.69, "beta": 118.11}, "sites": [["Na", "2a", 0, 0, 0], ["V", "2d", 0, 0.5, 0.5], ["Cl", "4i", 0.2809, 0, 0.3002], ["F", "8j", 0.0033, 0.2782, 0.725]], "relaxed_in": "r²SCAN", "starting_structure": "a calculated one, made by putting other elements into a structure from the Materials Project or the Crystallography Open Database and relaxing it with the learned potential PET-OMat"}, "values": {"band_gap_eV": 2.63, "gap_type": "direct", "valence_top_at": "zone-boundary point k = (0.5, 0.5, −0.5)", "conduction_bottom_at": "zone-boundary point k = (0.5, 0.5, −0.5)", "least_direct_gap_eV": 2.63, "band_gap_with_spin_orbit_eV": 2.63}, "ground_state": {"method": "r²SCAN", "program": "dft", "energy_above_hull_meV_per_atom": 31, "band_gap_eV": 1.73, "magnetic_order": "none"}, "notes_on_the_results": {"notes": ["Spin–orbit coupling doesn't change the gap in r²SCAN on this structure, and so is taken not to change HSE06's."]}, "run_times": {"this_property": ["HSE06 single point with band energies (8 atoms, 60 k-points, bands at 5 k-points): 10 s on 16 vCPUs (Intel Xeon).", "r²SCAN+SOC single point with band energies (8 atoms, 60 k-points, with a search for the band edges over many further k-points): 13 s on 16 vCPUs (Intel Xeon).", "Together these used 6.1 vCPU-minutes.", "Of these, the runs added for a study of the band edges with spin–orbit coupling (methods run: r²SCAN+SOC) used 3.5 vCPU-minutes.", "A calculation may also rest on runs that weren't added for it."]}}